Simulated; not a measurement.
{"formula": "Y2GeS", "space_group": "I4_1/amd", "property": "optical response and colour of a metal", "method": {"name": "r²SCAN", "program": "dft", "known_error": "In our tests on 21 metals, its reflectance near 633 nm missed the measured one by 4 percentage points in the median, but by 19 to 28 in copper, TiN and AuAl₂, and in an earlier test by 38 in VN."}, "notes": ["The spectrum is that of independent particles, without local fields or spin–orbit coupling. The free electrons' damping isn't calculated, but taken as 0.1 eV. The transitions between bands are smeared by 0.1 eV, and their lifetimes, which would smooth peaks and dips, are left out.", "A reflectance is a flat surface's at normal incidence, and the colour is that of its mirror reflection in daylight. They and ε are means over polarisations. The film is free-standing and has that mean ε, and the sunlight is AM1.5G. The sphere is far smaller than the wavelength, and a value for a range is a mean over photon energy.", "The lowest plasmon is taken as the first energy at which ε₁ rises through zero with an ε₂ under 2, or under 5 if that zero is sharp. The strongest peak of energy loss can lie far higher. Over 8 eV ε₁ often grazes zero, so the plasmon can be many eV wide, and another zero could have counted. Its energy hasn't been tested against measurement."], "values": {"unscreened_plasma_energy_of_free_electrons_eV": 1.97, "polarisation_of_plasmon_and_onset": "none, as they are those of the mean ε", "lowest_plasmon_eV": 16.63, "interband_onset_eV": null, "reflectance_percent": {"450 nm": 35, "550 nm": 35, "633 nm": 37, "650 nm": 38}, "permittivity_at_633_nm": {"ε1": 4.2, "ε2": 10}, "interband_ε2": {"0.5 eV": 18, "0.75 eV": 16, "1 eV": 16, "1.25 eV": 14, "1.5 eV": 13, "2 eV": 9.9, "3 eV": 8.6, "5 eV": 7.6}, "colour_CIELAB": {"L*": 66, "a*": 1, "b*": 0, "C*": 1}, "sunlight_absorbed_by_an_opaque_piece_percent": 60, "daylight_through_a_10_nm_film_percent": 42, "width_of_hyperbolic_range_eV": 0.0, "absorption_of_a_small_sphere_in_water_um2_per_um3": {"400 to 700 nm": 16, "700 to 1350 nm": 6.8}, "mean_interband_ε2_from_800_to_2500_nm": 15}, "structure": {"origin_choice": 2, "cell": {"a": 5.723, "c": 11.478}, "sites": [["Y", "8e", 0, 0.25, 0.125], ["Ge", "4a", 0, 0.75, 0.125], ["S", "4b", 0, 0.25, 0.375]], "relaxed_in": "r²SCAN", "starting_structure": "a calculated one from the Alexandria database"}, "ground_state": {"method": "r²SCAN", "program": "dft", "energy_above_hull_meV_per_atom": 0, "magnetic_order": "none"}, "notes_on_the_results": {"notes": ["The mean ε₁ first rises through zero at 0.39 eV, but with an ε₂ of 23 that is too damped to count as a plasmon. The lowest zero that is sharp, or has little loss, is the plasmon at 16.63 eV.", "The mean ε₂ of the transitions between bands is already over 1 at 0.3 eV, the lowest energy that is looked at, so no onset is given. A clear window, in which it stays under 1 just above the plasmon, is looked for only where the plasmon lies under 5 eV.", "At 633 nm, depending on the polarisation, it reflects 38% across c and 36% along c, a contrast of 3 points by the unrounded values.", "The absorption of a small sphere of it in water has no strong, clear peak between 0.5 and 5 eV, but rises to 47 μm² per μm³ by 5 eV. The sphere's plasmon needs ε₁ near −3.5 and a small ε₂.", "From 6.75 eV to 6.95 eV, ε₁ is negative for one polarisation and positive for another, and that is the widest of several such stretches. But to count as hyperbolic it has to be larger in size than ε₂ in both, and no such range is 0.05 eV wide. Within that stretch it comes nearest at 6.84 eV, where ε is 0.36 + 6.1i across c and −0.55 + 7.3i along c."]}, "run_times": {"this_property": ["r²SCAN single point with independent-particle optics (8 atoms, 392 k-points, 73 empty bands): 8.3 min on 4 vCPUs (AMD EPYC)."]}}